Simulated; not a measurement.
{"formula": "WMoS4", "space_group": "Amm2", "property": "self-trapping of a carrier as a small polaron", "of": {"carrier": "hole"}, "method": {"name": "r²SCAN+rVV10 supercell at one k-point, searched from several distortions in PBEsol, with the carrier's self-interaction avoided by taking its energy from an orbital of the distorted, neutral cell and its forces from a run with a twentieth of it", "program": "VASP 6.6.1, with our DFT code for the permittivities", "known_error": "In 34 cases in oxides and halides, of which only three were free holes, it agreed with measurement on whether a carrier traps itself."}, "notes": ["A starting distortion around a single atom was calculated for Mo, W and S.", "The values leave out spin–orbit coupling.", "The remaining notes are on the crystal's structure and ground state.", "The gap in r²SCAN+rVV10 is typically 20 to 30% too narrow, by our tests."], "caution": "The crystal's structure or ground state is in some doubt; see the notes after the results.", "structure": {"cell": {"a": 3.179, "b": 12.642, "c": 5.488}, "sites": [["W", "2a", 0, 0, 0], ["Mo", "2b", 0.5, 0, 0.4978], ["S", "4d", 0, 0.1233, 0.3319], ["S", "4e", 0.5, 0.1231, 0.8329]], "relaxed_in": "r²SCAN+rVV10", "starting_structure": "a calculated one from the Open Quantum Materials Database"}, "values": {"trapping_energy_eV": 0.0}, "ground_state": {"method": "r²SCAN+rVV10", "program": "our DFT code", "energy_above_hull_meV_per_atom": 3, "magnetic_order": "none"}, "notes_on_the_results": {"notes": ["The supercell has 54 atoms, and its images lie 9.5 Å apart. In that cell, at one mean-value k-point, away from Γ, VASP relaxed eight starting distortions with PBEsol, in which none bound the hole, and then the likeliest of them with r²SCAN+rVV10. In r²SCAN+rVV10, at that k-point, the undistorted cell's highest filled orbital is 36% on Mo, 32% on S and 32% on W, counting only what lies within spheres about the atoms.", "No self-trapped hole was found. From the likeliest starting structure it spread too far to count as localised in both functionals, even when the forces that it exerts on the atoms were artificially increased. So the trapping energy is given as 0. A large polaron, wider than the cell, isn't ruled out.", "The remaining notes are on the crystal's structure and ground state.", "The crystal's relaxation moved far from the starting structure."]}, "run_times": {"this_property": ["Our DFT code, r²SCAN single point, 2 runs (6 atoms): 4 s (105 k-points) and 7 s (324 k-points) on 4 vCPUs (AMD EPYC).", "Our DFT code, r²SCAN single point with band energies, 3 runs (6 atoms, 105 k-points): from 5 s (bands at 39 k-points) to 9 s (bands at 109 k-points) on 4 vCPUs (AMD EPYC), summing to 22 s.", "Our DFT code, r²SCAN DFPT Γ-point phonons, permittivity and Born charges with their ground state (6 atoms, 168 k-points, further k-points of its own for the field's response): 18 s on 16 vCPUs (AMD EPYC)."]}}